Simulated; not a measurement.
{"formula": "Ag2AsOF5", "space_group": "Imm2", "property": "Raman spectrum", "method": {"name": "harmonic modes at Γ, from force constants, Born charges and Raman tensors by perturbation theory in r²SCAN, with Placzek's formula for a powder's areas at 532 nm and 300 K, off resonance", "program": "The DFT code, with our own scripts for the modes, their symmetries and their areas", "known_error": "In our tests on 40 insulators, half of 110 measured Raman lines were met within 1.4%, and nine in ten within 7%; none of those crystals had an imaginary mode at Γ."}, "notes": ["Strongest means of largest area. Widths aren't calculated, and a narrow line may stand taller.", "A mode whose frequency is imaginary or zero has no Raman strength.", "Only a few kinds of bond are examined in naming a mode's motion, so it may also stretch others.", "A negative frequency is an imaginary one.", "Stability away from Γ wasn't calculated.", "The remaining notes are on the crystal's structure and ground state.", "r²SCAN puts Cu's and Ag's filled d levels too high, so such a compound's gap is typically 1 to 2 eV too narrow, and can close."], "caution": "Some of these results are doubtful; see the notes after them.", "structure": {"cell": {"a": 6.196, "b": 7.875, "c": 6.275}, "sites": [["Ag", "4d", 0, 0.2426, 0], ["As", "2a", 0, 0, 0.4384], ["O", "2a", 0, 0, 0.1694], ["F", "2a", 0, 0, 0.7221], ["F", "4c", 0.2908, 0, 0.4627], ["F", "4d", 0, 0.224, 0.4628]], "relaxed_in": "r²SCAN", "starting_structure": "a calculated one, made by putting other elements into a structure from the Materials Project or the Crystallography Open Database and relaxing it with the learned potential PET-OMat"}, "values": {"lines_allowed_by_symmetry": 24, "strongest_line_cm-1": null, "strongest_line_percent_of_area": null, "strongest_line_efficiency_1e-9_per_cm_per_sr": null, "total_efficiency_1e-9_per_cm_per_sr": null, "lines": [{"frequency_cm-1": -53, "symmetry": "B1", "area_percent_of_strongest": null, "kinetic_energy_and_motion": "F 80%, O 20%; turns AsOF₅ groups"}, {"frequency_cm-1": -23, "symmetry": "A2", "area_percent_of_strongest": null, "kinetic_energy_and_motion": "Ag 88%"}, {"frequency_cm-1": 38, "symmetry": "B2", "area_percent_of_strongest": null, "kinetic_energy_and_motion": "Ag 93%"}, {"frequency_cm-1": 40, "symmetry": "B1", "area_percent_of_strongest": null, "kinetic_energy_and_motion": "Ag 45%, F 30%"}, {"frequency_cm-1": 70, "symmetry": "A1", "area_percent_of_strongest": null, "kinetic_energy_and_motion": "Ag 58%, F 26%"}, {"frequency_cm-1": 88, "symmetry": "B2", "area_percent_of_strongest": null, "kinetic_energy_and_motion": "F 80%; turns AsOF₅ groups"}, {"frequency_cm-1": 93, "symmetry": "A2", "area_percent_of_strongest": null, "kinetic_energy_and_motion": "F 88%; turns AsOF₅ groups"}, {"frequency_cm-1": 162, "symmetry": "A1", "area_percent_of_strongest": null, "kinetic_energy_and_motion": "Ag 87%"}, {"frequency_cm-1": 189, "symmetry": "B2", "area_percent_of_strongest": null, "kinetic_energy_and_motion": "Ag 37%, F 34%, As 28%"}, {"frequency_cm-1": 208, "symmetry": "B1", "area_percent_of_strongest": null, "kinetic_energy_and_motion": "F 79%, O 21%; bends AsOF₅ groups"}, {"frequency_cm-1": 243, "symmetry": "A1", "area_percent_of_strongest": null, "kinetic_energy_and_motion": "F 100%; bends AsOF₅ groups"}, {"frequency_cm-1": 309, "symmetry": "B2", "area_percent_of_strongest": null, "kinetic_energy_and_motion": "F 94%; bends AsOF₅ groups"}, {"frequency_cm-1": 337, "symmetry": "A2", "area_percent_of_strongest": null, "kinetic_energy_and_motion": "F 100%; bends AsOF₅ groups"}, {"frequency_cm-1": 351, "symmetry": "B1", "area_percent_of_strongest": null, "kinetic_energy_and_motion": "F 68%, O 31%; bends AsOF₅ groups"}, {"frequency_cm-1": 368, "symmetry": "B1", "area_percent_of_strongest": null, "kinetic_energy_and_motion": "F 43%, As 43%; bends AsOF₅ groups"}, {"frequency_cm-1": 379, "symmetry": "A1", "area_percent_of_strongest": null, "kinetic_energy_and_motion": "F 52%, As 42%; bends AsOF₅ groups"}, {"frequency_cm-1": 395, "symmetry": "B2", "area_percent_of_strongest": null, "kinetic_energy_and_motion": "F 87%; bends AsOF₅ groups"}, {"frequency_cm-1": 510, "symmetry": "A1", "area_percent_of_strongest": null, "kinetic_energy_and_motion": "F 98%; stretches As–F antisymmetrically"}, {"frequency_cm-1": 515, "symmetry": "B1", "area_percent_of_strongest": null, "kinetic_energy_and_motion": "F 76%, As 23%; stretches As–F antisymmetrically"}, {"frequency_cm-1": 517, "symmetry": "B2", "area_percent_of_strongest": null, "kinetic_energy_and_motion": "O 84%; bends AsOF₅ groups"}, {"frequency_cm-1": 517, "symmetry": "A1", "area_percent_of_strongest": null, "kinetic_energy_and_motion": "F 98%; stretches As–F antisymmetrically"}, {"frequency_cm-1": 612, "symmetry": "A1", "area_percent_of_strongest": null, "kinetic_energy_and_motion": "F 90%; stretches As–F"}, {"frequency_cm-1": 615, "symmetry": "B2", "area_percent_of_strongest": null, "kinetic_energy_and_motion": "F 71%, As 28%; stretches As–F antisymmetrically"}, {"frequency_cm-1": 812, "symmetry": "A1", "area_percent_of_strongest": null, "kinetic_energy_and_motion": "O 86%; stretches As–O"}], "optical_modes_by_where_symmetry_allows_them": {"Raman": "3A2", "Raman and infrared": "8A1 + 6B1 + 7B2"}, "mean_electronic_permittivity": 2.37}, "ground_state": {"method": "r²SCAN", "program": "dft", "energy_above_hull_meV_per_atom": 66, "magnetic_order": "none"}, "notes_on_the_results": {"notes": ["Its lines under 50 cm⁻¹ aren't counted among the strongest, in the shares or in the efficiencies. They lie close to the laser's own line, and their areas go nearly as the inverse square of an unsure frequency. As calculated, and in percent of the strongest line above 50 cm⁻¹, those areas are 2 at 38 and 5 at 40 cm⁻¹.", "By the unsettled areas, the line of largest area above 50 cm⁻¹, at 812 cm⁻¹ and of symmetry A1, has an efficiency of 83.4 × 10⁻⁹ per cm and steradian, and 36% of the area of all the transverse lines above 50 cm⁻¹. Together, they have 229 × 10⁻⁹ per cm and steradian.", "The line at 612 cm⁻¹ is 73% as strong as the strongest, so the calculation's error could make them change places.", "No strongest line or area counts as a value, since the structure is unstable as calculated.", "In the vibration at 812 cm⁻¹, with the largest move of an atom taken as 0.1 Å, the first-order changes of length include +0.12 Å for As–O (1.69 Å long), −0.02 to 0.00 Å for As–F (1.77 to 1.81 Å long, and changing most at 1.78) and −0.05 Å for Ag–O (2.19 Å long).", "For the three strongest lines above 50 cm⁻¹ by the unsettled areas, the sites with at least 15% of the kinetic energy are: O (86%) in the A1 line at 812 cm⁻¹; F1 (45%), F3 (27%) and F2 (19%) in the A1 line at 612 cm⁻¹; F3 (71%) and As (28%) in the B2 line at 615 cm⁻¹. An element's sites are numbered in the structure's order.", "With a least direct gap of only 1.92 eV in r²SCAN, the Raman strengths are rough, and in our test a gap of 1.2 eV gave ZnO the wrong strongest line. They grow fast as a gap narrows, so any error in the gap shows in them, and a laser of 2.33 eV that is near the real gap, or above it, gives other strengths, by resonance.", "An imaginary frequency means that in r²SCAN the crystal would distort along that vibration. Moving the atoms along the vibration at 53i cm⁻¹ would lower the space group to Cm.", "Polar modes are given at their transverse frequencies, with only the Raman area that is scattered within about 15 cm⁻¹ of those. Their longitudinal and oblique waves scatter at other frequencies, up to 841 cm⁻¹, and are left out of the lines, the total and the shares."]}, "run_times": {"this_property": ["r²SCAN DFPT Γ-point phonons, permittivity and Born charges with their ground state (9 atoms, 108 k-points, further k-points of its own for the field's response): 21 s on 16 vCPUs (AMD EPYC).", "r²SCAN DFPT Raman tensors and χ⁽²⁾ with their ground state (9 atoms, 4×4×4 k-mesh, further k-points of its own for the field's response): 1.8 min on 16 vCPUs (Intel Xeon).", "Together these used 34 vCPU-minutes."]}}